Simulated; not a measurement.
{"formula": "RbAg2ReBr8", "space_group": "P-1", "property": "magnetic ground state among collinear orders", "method": {"name": "r²SCAN+rVV10", "program": "dft", "known_error": "On oxides and halides that come out as metals without a U in our tests, it told rightly whether a magnet has a net moment or is an antiferromagnet in 25 of 44, and gave moments to 32 of 38 that have no magnetic order. Its competing phases and elements may have used any of our builds. Put on one zero, their energies agreed within 0.13 meV per atom in nine of ten, but about one magnetic run in fifty ended in another state."}, "notes": ["The moments are spins alone, and a site's is that within a sphere whose radius is about 0.4 of its atom's shortest bond. That holds only a third to three quarters of a 4d or 5d ion's spin.", "A label such as Br1 counts that element's sites, in the structure's order.", "The values with spin–orbit coupling rest on a further run, with no atom moved and the spins started along c. All the others leave it out.", "Without a U, r²SCAN+rVV10 can turn an insulating oxide or halide with moments into a metal.", "The magnetic orders were compared without spin–orbit coupling, which is strong on Re, and can change which is lowest.", "r²SCAN+rVV10 can give a metal moments that are too large, or that the real one lacks, and can choose the wrong order."], "caution": "Some of these results are doubtful; see the notes after them.", "values": {"magnetic_order": "antiferromagnetic", "kind_of_order_is_decided_in_this_method": true, "net_moment_μB_per_formula_unit": 0.0, "site_moments_μB": {"Ag": [0.08, -0.08], "Re": [1.84, -1.84], "Br1": [0.04, -0.04], "Br2": [0.06, -0.06], "Br4": [0.07, -0.07]}, "with_spin_orbit": {"sizes_of_spin_moments_μB": {"Re": 1.78}}, "without_it_on_the_same_k_points": {"sizes_of_spin_moments_μB": {"Re": 1.84}}, "list_of_orders": [{"order": "the ground state's order (spins opposed in all of the Re–Re pairs at 6.54 Å, none at 6.73 Å and all at 8.20 Å)", "energy_meV_per_magnetic_atom": -5.6}, {"order": "parallel spins", "energy_meV_per_magnetic_atom": 0}, {"order": "spins opposed in all of the Re–Re pairs at 6.54 Å, all at 6.73 Å and none at 8.20 Å", "energy_meV_per_magnetic_atom": 3.0}, {"order": "spins opposed in all of the Re–Re pairs at 6.54 Å, half at 6.73 Å and all at 8.20 Å", "energy_meV_per_magnetic_atom": 4.7}]}, "structure": {"cell": {"a": 6.733, "b": 6.541, "c": 8.204, "alpha": 76.22, "beta": 85.75, "gamma": 85.95}, "sites": [["Rb", "1a", 0, 0, 0], ["Ag", "2i", 0.4792, 0.4955, 0.7652], ["Re", "1g", 0, 0.5, 0.5], ["Br", "2i", 0.0263, 0.5529, 0.7898], ["Br", "2i", 0.1767, 0.83, 0.3842], ["Br", "2i", 0.3283, 0.2867, 0.529], ["Br", "2i", 0.4915, 0.215, 0.0589]], "relaxed_in": "r²SCAN+rVV10", "starting_structure": "a calculated one from the Alexandria database"}, "ground_state": {"method": "r²SCAN+rVV10", "program": "dft", "energy_above_hull_meV_per_atom": 49}, "notes_on_the_results": {"notes": ["By their coarse meshes of k-points, the list's energies can be several meV off.", "The crystal's relaxation moved far from the starting structure.", "Spins are opposed in all of the Re–Re pairs at 6.54 Å and in none at 6.73 Å. The spins form alternating (011) layers, 5.6 Å apart. With its spins parallel, the net moment is 2.22 μB per formula unit, which counts the spin outside the spheres too.", "This is the lowest state found from 18 collinear starts. The list's distances and energies, per Re, are from rougher runs with fewer k-points, on the structure relaxed from parallel spins. With the full k-points, and relaxed only where that promised a gain, this state lies 5.4 meV per Re below parallel spins. Relaxing this order promised next to no gain, so its structure is the one to which the parallel start relaxed. The list leaves out further states, from +10.5 up.", "The ground state's Fermi level lies about 0.3 eV below a gap of about 1.1 eV, with 2 holes between them for every 24 atoms."]}}